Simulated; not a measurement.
{"formula": "YAg4Si2", "space_group": "Cmmm", "property": "orbital make-up of the electronic states", "method": {"name": "r²SCAN, with Löwdin's projections of the states", "program": "our DFT code", "known_error": "In our tests on 61 crystals, our DFT code and VASP agreed within 0.05 eV on a centre and 1 point on a share nine times in ten, but another choice of orbitals often changes a share by 10 to 60% of itself, and typically moves a centre by 0.1 eV, or by 0.3 for an early metal's d and 0.7 for a metal's p."}, "notes": ["Our DFT code projects the states on free atoms' orbitals, made orthogonal by Löwdin's method, and our own script averages over energy, so counts and shares are approximate.", "A shell's centre is the mean energy of the middle 80% of its filled states, over all its element's atoms, and its marks are the means around their 10% and 90% points. Its count includes its share of the bonds, so a formally empty shell has one too.", "Energies are from the Fermi level, and states are counted down to −12 eV, or −17 for Y 4d and Si 3p. A shell may have gaps between its marks, so its centre is a mean and needn't be a level. Weight in a distant band can pull a mark far out, and the centre too.", "Densities of states are of both spins, and are converged to about 5%, except beside narrow peaks and in dips. Those at the Fermi level are averaged over about 0.1 eV, so beside a steep edge they take in its tail.", "The rest of the states lies in shells that aren't named, such as most elements' outer s, or in no orbital, as between the atoms. Most metals' empty p shells aren't projected on, so their neighbours' counts and shares take in part of that weight.", "The d shell of Y is wide enough to take in part of the neighbours' states, so its weight in the filled states and at the Fermi level can be too high."], "structure": {"cell": {"a": 4.123, "b": 14.852, "c": 4.132}, "sites": [["Y", "2a", 0, 0, 0], ["Ag", "4i", 0, 0.3212, 0], ["Ag", "4j", 0, 0.1789, 0.5], ["Si", "4j", 0, 0.423, 0.5]], "relaxed_in": "r²SCAN", "starting_structure": "a calculated one, made by putting other elements into a structure from the Materials Project or the Crystallography Open Database and relaxing it with the learned potential PET-OMat"}, "values": {"filled_shells": {"Y 4d": {"electrons_per_atom": 2.2, "centre_eV": -2.7, "lower_mark_eV": -7.7, "upper_mark_eV": -0.5}, "Ag 4d": {"electrons_per_atom": 9.8, "centre_eV": -5.27, "lower_mark_eV": -6.5, "upper_mark_eV": -3.9}, "Si 3p": {"electrons_per_atom": 3.2, "centre_eV": -3.64, "lower_mark_eV": -7.1, "upper_mark_eV": -0.9}}, "states_at_the_fermi_level_per_eV_per_atom": 0.29, "mean_states_per_eV_per_atom_in_ranges_from_the_fermi_level": {"−1.5 to 0 eV": 0.35, "−0.3 to 0 eV": 0.29, "0 to 0.3 eV": 0.3, "0 to 1.5 eV": 0.27}, "shares_at_the_fermi_level_percent": {"Si 3p": 32, "Y 4d": 24, "Ag 4d": 11, "the rest": 33}, "states_at_the_fermi_level_per_eV_per_atom_of_its_element": {"Y 4d": 0.49, "Ag 4d": 0.055, "Si 3p": 0.32}}, "ground_state": {"method": "r²SCAN", "program": "our DFT code", "energy_above_hull_meV_per_atom": 25, "magnetic_order": "none"}, "notes_on_the_results": {"notes": ["Within 1.5 eV of the Fermi level the density of states, per eV and atom and averaged over about 0.1 eV, is highest (0.50) at the lower end of that range. Within 1.5 eV of the Fermi level it is lowest (0.17) at the upper end of that range."]}, "run_times": {"this_property": ["Our DFT code, r²SCAN single point with density of states (7 atoms, 9×9×9 k-mesh, 4,624-point k-mesh for the density of states): 31 s on 16 vCPUs (AMD EPYC)."]}}